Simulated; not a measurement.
{"material": "amorphous In₈₂W₁₈ oxide", "nominal_atomic_percent": {"In": 29.6, "O": 63.9, "W": 6.5}, "how_its_cells_were_made": "The learned potential PET-MAD-S 1.6 cooled 6 melts of about 101 atoms (starting temperature 3000 to 3600 K) at 65 to 210 K/ps, with its pressure corrected to DFT's, to 45% of their starting temperature, and then to 300 K in a few ps. VASP, in r²SCAN+rVV10 without spin, then relaxed each glass's atoms and volume at 0 K. Springs kept the hot anions from pairing. So fast a quench leaves more disorder than a real glass has, and the composition may really crystallise or unmix.", "remarks": ["Some of these results are doubtful; see the notes after them."], "cell": "Number 2 of 5. One cell's values scatter about the glass's.", "atoms_in_the_cell": {"In": 30, "O": 66, "W": 7}, "structure": {"method": "A learned potential's quench, last relaxed in r²SCAN+rVV10 by our DFT code.", "cubic_cell_side_angstrom": 11.104, "positions_angstrom": {"In": [[10.44, 7.97, 0.74], [8.21, 10.54, 1.41], [3.2, 7.74, 6.48], [8.69, 7.94, 8.32], [3.98, 3.89, 7.29], [5.6, 9.56, 3.78], [4.83, 6.56, 9.04], [3.31, 1.26, 9.58], [6.82, 2.64, 9.2], [1.85, 8.8, 3.55], [7.47, 5.36, 10.39], [6.72, 1.7, 5.71], [0.41, 9.42, 6.89], [7.22, 6.44, 2.78], [9.75, 4.55, 3.92], [5.43, 10.03, 7.03], [2.92, 9.16, 9.65], [2.47, 0.54, 6.66], [5.3, 0.09, 0.57], [1.45, 3.87, 1.28], [6.39, 6.89, 5.95], [11.05, 10.44, 9.83], [5.01, 3.98, 3.96], [6.94, 8.35, 11.0], [8.02, 10.94, 8.59], [4.52, 3.78, 0.06], [10.64, 0.81, 2.77], [9.89, 2.02, 11.04], [0.97, 3.13, 9.19], [9.38, 4.97, 7.24]], "O": [[2.97, 4.27, 3.6], [2.94, 1.41, 4.74], [5.06, 7.02, 2.37], [5.24, 5.74, 10.98], [8.1, 4.3, 8.75], [5.13, 4.12, 8.98], [9.89, 9.86, 8.15], [4.28, 8.52, 8.17], [2.84, 6.98, 10.0], [4.55, 6.05, 6.99], [10.14, 11.05, 0.72], [5.2, 1.83, 10.43], [0.83, 8.64, 10.36], [0.0, 5.27, 5.41], [4.18, 1.3, 2.11], [7.35, 3.45, 0.17], [6.27, 5.57, 4.39], [4.09, 0.23, 7.84], [10.67, 2.33, 4.35], [2.29, 6.9, 4.62], [5.0, 8.4, 5.49], [11.0, 3.73, 10.97], [10.22, 8.78, 5.36], [7.03, 1.16, 1.45], [7.43, 8.37, 4.15], [11.04, 8.29, 2.83], [9.19, 6.66, 3.75], [2.36, 4.54, 6.12], [7.27, 9.33, 7.55], [1.62, 5.07, 8.79], [0.37, 0.73, 6.35], [4.75, 8.24, 11.02], [2.55, 2.39, 7.92], [6.88, 7.07, 9.25], [1.48, 1.91, 2.25], [5.82, 11.03, 5.2], [6.21, 9.73, 1.83], [3.39, 10.75, 10.87], [8.26, 6.66, 6.71], [8.79, 0.97, 6.22], [0.31, 6.29, 11.02], [1.43, 7.68, 7.78], [2.63, 2.99, 10.75], [1.2, 10.75, 3.13], [3.56, 10.13, 3.25], [8.25, 4.49, 2.5], [5.16, 3.11, 5.81], [8.62, 1.52, 9.56], [1.64, 10.41, 8.37], [10.35, 6.46, 8.53], [0.58, 4.74, 3.02], [3.09, 5.26, 1.11], [6.99, 10.39, 10.51], [0.5, 1.27, 9.94], [6.96, 2.51, 3.78], [8.79, 8.58, 1.88], [8.92, 3.61, 5.68], [9.27, 2.25, 1.98], [2.14, 9.48, 5.67], [5.59, 3.69, 1.97], [9.06, 8.53, 10.33], [6.61, 1.19, 7.72], [10.67, 3.13, 7.51], [2.56, 7.89, 1.71], [7.71, 6.63, 0.83], [9.19, 10.49, 3.47]], "W": [[2.78, 0.79, 3.08], [10.2, 2.02, 6.09], [1.69, 5.17, 4.61], [0.97, 6.62, 9.36], [9.34, 8.55, 3.81], [7.37, 2.89, 2.02], [3.9, 6.94, 1.02]]}}, "density": {"method": "The volume that VASP's r²SCAN+rVV10 gave after the learned potential's quench.", "known_error": "It was 4% from the measured density (root mean square) in 45 oxide glasses and dense films.", "g_per_cm3": 7.02}, "thermal_conductivity": {"method": "Calculated by the harmonic theory of Allen and Feldman, in r²SCAN+rVV10 without spin, by our plane-wave PAW DFT code. That relaxed the cell's atoms again at its volume, to 0.003 eV/Å, and found its force constants by perturbation theory, at 500 eV and Γ. They were interpolated to 4×4×4 wavevectors, with the long-ranged forces of the Born charges. A mode's diffusivity sums its couplings to the others by the heat flux, and we gave that sum's delta function a Gaussian's standard deviation of 0.95 meV, which is four spacings of the lower half of the modes. The modes have Bose–Einstein statistics, and the structure is frozen at every temperature. Anharmonicity, the long free paths of sound waves, any electrons' heat and a film's interfaces are left out.", "known_error": "It usually reads low, and it failed its check on films. For about 55 bulk oxide glasses at room temperature, it gave a median 0.8 of the measured value, and 0.65 to 1.1 for eight in ten. About a quarter of those were measured as diffusivities, which we multiplied by our own heat capacities. For 19 oxide and nitride films the median was 0.8 too, but that range was 0.5 to 1.6, and it predicted the changes between one laboratory's films no better than assuming none. In–Zn and In–Ga–Zn oxides read 0.45 to 0.75, and no oxide of Hf or Zr could be checked. Other temperatures are nearly unchecked, and the cold values can be much lower still, as Si₃N₄'s was at 100 K.", "at_300_k_w_per_m_k": 0.74, "along_x_y_and_z_at_300_k_w_per_m_k": [0.742, 0.752, 0.725], "by_temperature_w_per_m_k": {"100 K": 0.421, "150 K": 0.546, "200 K": 0.634, "250 K": 0.696, "300 K": 0.74, "400 K": 0.794, "500 K": 0.823, "600 K": 0.841}}, "dielectric_response": {"method": "Perturbation theory in r²SCAN+rVV10 by our DFT code, on a shifted 2×2×2 mesh, with the ions' part from the harmonic modes at Γ. One soft mode can dominate that part in a cell.", "known_error": "These weren't themselves checked against measurements. In 356 oxide cells both constants were a median 2% above those of a method in VASP, whose static constant erred by about 25% against measured oxides. That one was 1.6 to 1.8 times too high for five of nine films with much La or Zr, and only 0.4 to 0.6 of the four highest measured constants, those of Nb₂O₅, SrTa₂O₆, LaLuO₃ and a bismuth borate.", "electronic_dielectric_constant": 4.44, "static_dielectric_constant": 18.5, "mean_born_charges_e": {"In": 3.44, "O": -2.21, "W": 6.08}}, "notes_on_the_results": {"remarks": ["1 of the 6 melts showed Bragg peaks at first, and ended amorphous only when cooled again, faster.", "1 of the 6 melts ended with crystallites or stacked layers, and is left out."]}, "run_times": ["r²SCAN+rVV10 relaxation, perturbation theory with a field and Allen–Feldman sums in our DFT code (103 atoms): 697 s on 16 vCPUs (AMD EPYC)."]}